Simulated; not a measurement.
{"formula": "Sr3GaO", "space_group": "Pm-3m", "property": "orbital make-up of the electronic states", "method": {"name": "r²SCAN+rVV10, with Löwdin's projections of the states", "program": "our DFT code", "known_error": "In our tests on 61 crystals, our DFT code and VASP agreed within 0.05 eV on a centre and 1 point on a share nine times in ten, but another choice of orbitals often changes a share by 10 to 60% of itself, and typically moves a centre by 0.1 eV, or by 0.3 for an early metal's d and 0.7 for a metal's p."}, "notes": ["Our DFT code projects the states on free atoms' orbitals, made orthogonal by Löwdin's method, and our own script averages over energy, so counts and shares are approximate.", "A shell's centre is the mean energy of the middle 80% of its filled states, over all its element's atoms, and its marks are the means around their 10% and 90% points. Its count includes its share of the bonds, so a formally empty shell has one too.", "What a shell has below the lowest energy that is counted, as in the 2s bands of N, O and F, is left out, so its count can be short.", "Energies are from the Fermi level, and states are counted down to −12 eV, or −17 for Ga 4s. A shell may have gaps between its marks, so its centre is a mean and needn't be a level. Weight in a distant band can pull a mark far out, and the centre too.", "Densities of states are of both spins, and are converged to about 5%, except beside narrow peaks and in dips. Those at the Fermi level are averaged over about 0.1 eV, so beside a steep edge they take in its tail.", "The rest of the states lies in shells that aren't named, such as most elements' outer s, or in no orbital, as between the atoms. Most metals' empty p shells aren't projected on, so their neighbours' counts and shares take in part of that weight.", "The empty d shell of Sr is projected on for the shares, and not for the counts.", "The d shell of Sr is wide enough to take in part of the neighbours' states, so its weight at the Fermi level can be too high.", "The remaining notes are on the crystal's structure and ground state.", "r²SCAN+rVV10 can give a metal moments that are too large, or that the real one lacks, and can choose the wrong order."], "caution": "The crystal's structure or ground state is in some doubt; see the notes after the results.", "structure": {"cell": {"a": 5.099}, "sites": [["Sr", "3c", 0, 0.5, 0.5], ["Ga", "1a", 0, 0, 0], ["O", "1b", 0.5, 0.5, 0.5]], "relaxed_in": "r²SCAN+rVV10", "starting_structure": "a calculated one from the Alexandria database"}, "values": {"filled_shells": {"Ga 4s": {"electrons_per_atom": 1.6, "centre_eV": -5.4, "lower_mark_eV": -5.8, "upper_mark_eV": -4.3}, "Ga 4p": {"electrons_per_atom": 3.5, "centre_eV": -0.76, "lower_mark_eV": -1.6, "upper_mark_eV": -0.2}, "O 2p": {"electrons_per_atom": 5.4, "centre_eV": -4.24, "lower_mark_eV": -4.8, "upper_mark_eV": -3.7}}, "states_at_the_fermi_level_per_eV_per_atom": 0.43, "mean_states_per_eV_per_atom_in_ranges_from_the_fermi_level": {"−1.5 to 0 eV": 0.59, "−0.3 to 0 eV": 0.64, "0 to 0.3 eV": 0.53, "0 to 1.5 eV": 0.21}, "shares_at_the_fermi_level_percent": {"Sr 4d": 49, "Ga 4p": 46, "the rest": 4}, "states_at_the_fermi_level_per_eV_per_atom_of_its_element": {"Sr 4d": 0.35, "Ga 4s": 0.008, "Ga 4p": 0.99, "O 2p": 0.004}}, "ground_state": {"method": "r²SCAN+rVV10", "program": "our DFT code", "energy_above_hull_meV_per_atom": 21, "magnetic_order": "antiferromagnetic"}, "notes_on_the_results": {"notes": ["Within 1.5 eV of the Fermi level the density of states, per eV and atom and averaged over about 0.1 eV, is highest (0.72) at −0.35 eV. It stays above half of that from −1.53 to +0.33 eV, which reaches beyond those 1.5 eV. Within 1.5 eV of the Fermi level it is lowest (0.029) at +0.70 eV.", "The remaining notes are on the crystal's structure and ground state.", "In its magnetic order, a distortion strains the crystal by up to 1.4% and shifts atoms by up to 0.01 Å, which is averaged out in the structure that is given."]}, "run_times": {"this_property": ["Our DFT code, r²SCAN+rVV10 single point with density of states, 2 runs (20 atoms, 147 k-points, 676-point k-mesh for the density of states, spin-polarised): 66 to 79 s each on 16 vCPUs (AMD EPYC).", "Of these, the runs added for the analysis of the shells (methods run: r²SCAN+rVV10) used 18 vCPU-minutes.", "Of these, the runs added for the analysis of the Fermi level (methods run: r²SCAN+rVV10) used 21 vCPU-minutes.", "A calculation may also rest on runs that weren't added for it."]}}